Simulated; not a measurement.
{"title": "Co-reactant's ligand exchange, on α-cristobalite SiO₂(101) with 4.9 single silanols per nm²: first Si(OEt)₄ binds at O–H and loses OEt as EtOH; then H₂O replaces the grafted group's OEt with OH, releasing EtOH (twice); and in this step H₂O replaces the grafted group's OEt with OH, releasing EtOH", "sort": "co-reactant's ligand exchange", "process": "Steps of this sort occur in a co-reactant's half-cycle of atomic layer deposition. These molecules and this surface are one of many combinations that were calculated for comparison, and need not be a working process.", "equation": "O–Si(OH)₂(OEt)* + H₂O → O–Si(OH)₃* + EtOH", "notation": "A star marks what is bound to the surface. The atoms before a grafted atom count the surface's hydrogens that its ligands have taken, and it may be bonded to more. OEt is ethoxo.", "surface": "α-cristobalite SiO₂(101) with 4.9 single silanols per nm², carrying the product of O–H* + Si(OEt)₄ → O–Si(OEt)₃* + EtOH, and then of O–Si(OEt)₃* + H₂O → O–Si(OH)(OEt)₂* + EtOH, and then of O–Si(OH)(OEt)₂* + H₂O → O–Si(OH)₂(OEt)* + EtOH. Its Si atom is bonded to one O of the face's own", "molecules": ["Si(OEt)₄, tetraethoxysilane (TEOS)", "H₂O, water", "EtOH, ethanol"], "series": [{"series": "on α-cristobalite SiO₂(101) with 4.9 single silanols per nm²: first SiL₄ binds at O–H and loses L as HL; then H₂O replaces the grafted group's L with OH, releasing HL (twice); and in this step H₂O replaces the grafted group's L with OH, releasing HL", "what_changes": "the ligand L", "here": "OEt"}, {"series": "on α-cristobalite SiO₂(101) with 4.9 single silanols per nm²: H₂O replaces one OEt of grafted Si(OEt)₄ after another", "what_changes": "the number of ligands already replaced", "here": 2}], "method": {"slab": "The slab was cut from the bulk crystal, with two sheets of tetrahedra. Its lowest layers are held at the bulk's places, and their cut bonds are capped with H. Its top was annealed with the learned potential PET-MAD-S 1.6, and r²SCAN+rVV10 then chose among several forms. The cell has r²SCAN+rVV10's own lattice constants. For this record DFT relaxed all but the 40 held atoms of the slab's 124 (Si₃₃C₂H₂₂O₆₇), in a periodic cell of 12.86 by 12.86 Å at 99° (1.63 nm²) that is 27.5 Å high. Any DFT that went into making the slab beforehand, as for its lattice constants, was done in our DFT code, another plane-wave PAW code.", "dft": "Plane-wave PAW DFT in VASP 6.6.1, with a cutoff of 500 eV, the Γ point alone, Gaussian smearing of 0.01 eV and a dipole correction. Each gas is one molecule in a box, at the same cutoff. The PAW datasets are VASP's C_GW_new, H_GW, O_GW_new and Si, whose projectors are applied in real space on slabs. Structures were converged on r²SCAN+rVV10's own forces, to 0.03 eV/Å unless a doubt says otherwise, by our optimiser, in which a learned potential only chooses the next point. Each energy is then a single point from a fresh start, with its total moment held at a whole number. Where a closed shell on a slab had orbitals that polarise easily, or a narrow gap, a start with opposed moments was tried too, and a triplet if that won, if the gap was narrow or, in r²SCAN+rVV10, if one atom had filled and empty levels close together. A molecule with a small gap was tried at other total moments. Other methods began from r²SCAN+rVV10's moments, and on a slab kept an open shell's total. The lowest state is given, and that search can miss a lower one. The values in HSE06-D3(BJ), rev-vdW-DF2 and RPBE are such single points on r²SCAN+rVV10's structures, and not those methods' own minima or saddles. RPBE has no dispersion term, so can put a state that dispersion binds, as it does a large adsorbed molecule, far too high. Short launches in RPBE start each run, seed its spins, and print the charges of r²SCAN+rVV10's orbitals, which they then hold still. Their energies and forces, of which VASP can warn, aren't used.", "search": "Paths were searched with the potential PET-MAD (PET-MAD-S 1.6, learned from r²SCAN without spin), with D3(BJ) added. From 2 choices of reacting atoms it relaxed 221 poses with the bonds half made, tried to climb from 32 of them to saddles, and drove the bonds from 20 other starts, and found 47 paths, repeats included. The choices were of these sorts: at the grafted Si, with the molecule's hydrogen going straight to the OEt; at the grafted Si, with the molecule's proton passed on by an OH bonded to one Si. A second learned potential made 157 further searches for saddles and relaxed 200 poses of the adsorbed gas. The path that is given began as the second potential's proposal. 9 of the lowest paths were then tried in DFT. The record gives one that runs downhill from the gas if there is one, and otherwise the lowest, preferring those without side reactions. Each saddle has a negative curvature in DFT, and was followed down on both sides. A lower path, or another reaction altogether, may exist. Any barrier between the gas and the path's start wasn't searched for in DFT.", "clusters": "A value “on a cluster” is the slab's in HSE06-D3(BJ), plus the named method's less HSE06-D3(BJ)'s on C2H14O6Si2, which is cut from each structure around the reacting atoms, with H on its 4 cut bonds. A gas is its own cluster. Those runs are PySCF's, all-electron and scalar-relativistic (X2C), with density fitting and no counterpoise correction. The functionals are in x2c-TZVPPall with added diffuse functions, and the VV10 and rVV10 terms are evaluated on densities that were converged without them. CCSD(T) is on restricted Hartree–Fock orbitals in x2c-TZVPPall, with a frozen core, and without the empty natural orbitals that MP2 and HSE06 hardly fill. MP2 adds those orbitals and the step to x2c-QZVPPall with diffuse functions, without extrapolating. Whatever the cluster leaves out, such as most of a molecule's binding by dispersion, stays the hybrid's. As a test of the cut, the change from r²SCAN+rVV10 to HSE06-D3(BJ) in the barrier differs by 0.00 eV between cluster and slab, or 0% of that value. In six other cases, ωB97M-V's values on a cluster lay a mean 0.07 eV (6%) from its values on the whole slab in our DFT code, mostly binding more, and 0.19 eV (25%) for one adsorption.", "zero_point_terms": "They are harmonic, from the vibrations of 20 atoms at and around the reacting bonds, with all the others held. Each is for r²SCAN+rVV10's own states, and needn't suit a method whose value is between others. DFT's are from central differences of 0.03 Å, which soften the turning of an X–H, so that a free H₂'s or HF's reads up to about 200i cm⁻¹. "}, "known_errors": ["This sort of step missed our check against measurements. Against 4 measured apparent activation energies, of silanes with silica's OH and of water with Al–CH₃, with zero-point terms added, r²SCAN+rVV10 was off by 0.27 eV on average (31% of their mean size), and too low in 2. On the same structures the error was 0.26 eV (30%) in HSE06-D3(BJ), 0.28 eV (33%) in rev-vdW-DF2, 0.48 eV (56%) in RPBE. Of 5 differences over 0.3 eV between those cases, r²SCAN+rVV10 had the right sign in 3, and was off by 0.45 eV (55%) on average. One reference was measured in supercritical CO₂, and one is our slope through two measured rates. No barrier of a metal precursor, or on a nitride, was checked. As a rough test of energies, one molecule's ligand exchanges in r²SCAN+rVV10 released this share of a whole cycle's measured heat, which includes the film's condensation: 72% for Al₂O₃. These checks, and any counts of repeated searches, are from calculations in our DFT code, another code. On our DFT code's structures for 81 cases, VASP's barriers and energies differed from that code's by a mean 0.016 eV in r²SCAN+rVV10 (1.4% of their mean size), by 0.009 eV or less in HSE06-D3(BJ) and RPBE (under 1%), and by 0.031 eV in rev-vdW-DF2 (3%). In the 38 quickest of 64 cases that were repeated whole, r²SCAN+rVV10's values differed by a median 0.013 eV (1%). But three of those searches ended with another path or site, and had values up to fourfold, or 1.5 eV, apart.", "In 97 random steps of this kind, searched with one potential, a second search with twice the tries found a path more than 0.1 eV lower, or one with no barrier, in 16, where barriers averaged 0.9 eV. Three slower ones hadn't ended, and neither search can find a mechanism that wasn't among its routes.", "In our DFT code, a finer k-mesh moved barriers and reaction energies by under 0.01 eV on average (under 1%), and by 0.17 eV at most.", "Energies are electronic ones, extrapolated to no smearing, with no zero-point, thermal or entropy terms and no spin–orbit coupling. They hold for this slab and coverage, and the slab's size wasn't varied for this case."], "doubts": ["Some of these results are doubtful; see the notes after them."], "reacting_bonds": {"site_and_mechanism": "at the grafted Si, with the molecule's proton passed on by an OH bonded to one Si", "bonds_to_form": ["Si112–O125", "H126–O105", "H109–O115"], "bonds_to_break": ["O125–H126", "O105–H109", "Si112–O115"]}, "outcome": "Three saddles were found on the path.", "values": [{"quantity": "barrier", "definition": "The energy of saddle 1 less that of the adsorbed complex. It's the path's largest rise from a minimum to a later saddle. The path itself starts 0.29 eV above the latter, and no barrier between those two was calculated. In CCSD(T) on a cluster, HSE06-D3(BJ), RPBE and ωB97M-V on a cluster, another of the path's saddles or minima gives a larger value, which is the one given.", "eV": {"r²SCAN+rVV10": 1.06, "CCSD(T) on a cluster": 1.3, "HSE06-D3(BJ)": 1.2, "rev-vdW-DF2": 1.03, "RPBE": 1.26, "ωB97M-V on a cluster": 1.25}, "agreement": "The slab's 3 methods with dispersion span 0.17 eV, or 16% of r²SCAN+rVV10's value.", "zero_point_term_to_add_eV": {"r²SCAN+rVV10": 0.02}}, {"quantity": "saddle's energy from the gas", "definition": "The energy of saddle 1 less that of the reactants apart. It's negative where the saddle lies below the gas's level. In CCSD(T) on a cluster, HSE06-D3(BJ), RPBE and ωB97M-V on a cluster, another of the path's saddles or minima gives a larger value, which is the one given.", "eV": {"r²SCAN+rVV10": 0.37, "CCSD(T) on a cluster": 0.68, "HSE06-D3(BJ)": 0.57, "rev-vdW-DF2": 0.41, "RPBE": 1.0, "ωB97M-V on a cluster": 0.63}, "agreement": "The slab's 3 methods with dispersion agree on the sign, and span 0.20 eV, or 54% of r²SCAN+rVV10's value. RPBE, without dispersion, has the same sign as r²SCAN+rVV10.", "zero_point_term_to_add_eV": {"r²SCAN+rVV10": 0.13}}, {"quantity": "reverse barrier", "definition": "The energy of saddle 1 less that of the path's end. It's the largest such rise on the way back from the path's end. In CCSD(T) on a cluster, HSE06-D3(BJ), RPBE and ωB97M-V on a cluster, another of the path's saddles or minima gives a larger value, which is the one given.", "eV": {"r²SCAN+rVV10": 0.89, "CCSD(T) on a cluster": 1.09, "HSE06-D3(BJ)": 1.03, "rev-vdW-DF2": 0.86, "RPBE": 1.33, "ωB97M-V on a cluster": 1.05}, "agreement": "The slab's 3 methods with dispersion span 0.17 eV, or 19% of r²SCAN+rVV10's value.", "zero_point_term_to_add_eV": {"r²SCAN+rVV10": 0.02}}, {"quantity": "adsorption energy", "definition": "The energy of the adsorbed complex less that of the reactants apart. It's negative where the gas binds, before it reacts. Only places near the reacting sites were searched.", "eV": {"r²SCAN+rVV10": -0.69, "CCSD(T) on a cluster": -0.62, "HSE06-D3(BJ)": -0.62, "rev-vdW-DF2": -0.62, "RPBE": -0.26, "ωB97M-V on a cluster": -0.62}, "agreement": "The slab's 3 methods with dispersion agree on the sign, and span 0.07 eV, or 10% of r²SCAN+rVV10's value. RPBE, without dispersion, has the same sign as r²SCAN+rVV10.", "zero_point_term_to_add_eV": {"r²SCAN+rVV10": 0.11}}, {"quantity": "reaction energy", "definition": "The energy of the products apart less that of the reactants apart. It's negative where the step releases energy. The surface after was relaxed from this path's end, and may not be in its lowest form.", "eV": {"r²SCAN+rVV10": 0.18, "CCSD(T) on a cluster": 0.23, "HSE06-D3(BJ)": 0.2, "rev-vdW-DF2": 0.19, "RPBE": -0.17, "ωB97M-V on a cluster": 0.22}, "agreement": "The slab's 3 methods with dispersion agree on the sign, and span 0.02 eV, or 11% of r²SCAN+rVV10's value. RPBE, without dispersion, has the opposite sign to r²SCAN+rVV10.", "zero_point_term_to_add_eV": {"r²SCAN+rVV10": 0.04}}, {"quantity": "reaction energy before anything leaves", "definition": "The energy of the path's end less that of the reactants apart.", "eV": {"r²SCAN+rVV10": -0.52, "CCSD(T) on a cluster": -0.41, "HSE06-D3(BJ)": -0.46, "rev-vdW-DF2": -0.45, "RPBE": -0.33, "ωB97M-V on a cluster": -0.42}, "agreement": "The slab's 3 methods with dispersion agree on the sign, and span 0.07 eV, or 13% of r²SCAN+rVV10's value. RPBE, without dispersion, has the same sign as r²SCAN+rVV10.", "zero_point_term_to_add_eV": {"r²SCAN+rVV10": 0.11}}, {"quantity": "desorption energy of what leaves", "definition": "The energy of the products apart less that of the path's end. It includes the surface's relaxation afterwards, and no barrier to it was searched for.", "eV": {"r²SCAN+rVV10": 0.7, "CCSD(T) on a cluster": 0.65, "HSE06-D3(BJ)": 0.66, "rev-vdW-DF2": 0.65, "RPBE": 0.16, "ωB97M-V on a cluster": 0.64}, "agreement": "The slab's 3 methods with dispersion agree on the sign, and span 0.05 eV, or 7% of r²SCAN+rVV10's value. RPBE, without dispersion, has the same sign as r²SCAN+rVV10.", "zero_point_term_to_add_eV": {"r²SCAN+rVV10": -0.07}}], "rate_constants": {"about": "log₁₀ of rates in s⁻¹ over one saddle at one site, by harmonic transition-state theory. Each takes its method's energies, and r²SCAN+rVV10's quantum vibrations of the atoms that the zero-point terms cover, with those under 50 cm⁻¹ raised to that. The spread is that of the methods with dispersion. It isn't the whole error, since tunnelling, other paths, anharmonic motion and the other atoms' entropy are left out. None is given where a barrier is too low for the theory, or from a molecule that the method binds by under 3kT. They haven't been checked against measurements, and aren't rates of growth or etching.", "tables": [{"of": "From the gas over saddle 1. It's for a free site and an ideal gas at 1 Torr, and holds while adsorbed molecules mostly desorb again. None is given where they would mostly fill the site. In CCSD(T) on a cluster, HSE06-D3(BJ), RPBE and ωB97M-V on a cluster another saddle or minimum gives a larger rise, so there the step is probably slower.", "rates": [{"celsius": 100, "log10_per_second": {"r²SCAN+rVV10": -4.9, "CCSD(T) on a cluster": -7.0, "HSE06-D3(BJ)": -6.8, "rev-vdW-DF2": -5.5, "RPBE": -10.0, "ωB97M-V on a cluster": -6.3}, "spread_in_decades": 2.1}, {"celsius": 200, "log10_per_second": {"r²SCAN+rVV10": -3.6, "CCSD(T) on a cluster": -5.3, "HSE06-D3(BJ)": -5.1, "rev-vdW-DF2": -4.1, "RPBE": -7.6, "ωB97M-V on a cluster": -4.7}, "spread_in_decades": 1.7}, {"celsius": 300, "log10_per_second": {"r²SCAN+rVV10": -2.7, "CCSD(T) on a cluster": -4.1, "HSE06-D3(BJ)": -4.0, "rev-vdW-DF2": -3.1, "RPBE": -6.0, "ωB97M-V on a cluster": -3.6}, "spread_in_decades": 1.4}, {"celsius": 400, "log10_per_second": {"r²SCAN+rVV10": -2.1, "CCSD(T) on a cluster": -3.3, "HSE06-D3(BJ)": -3.2, "rev-vdW-DF2": -2.5, "RPBE": -4.9, "ωB97M-V on a cluster": -2.9}, "spread_in_decades": 1.2}]}, {"of": "From the adsorbed complex over saddle 1. The molecule can desorb instead, so this doesn't rank gases by how readily they react. In CCSD(T) on a cluster, HSE06-D3(BJ), RPBE and ωB97M-V on a cluster another saddle or minimum gives a larger rise, so there the step is probably slower.", "rates": [{"celsius": 100, "log10_per_second": {"r²SCAN+rVV10": -2.3, "CCSD(T) on a cluster": -3.4, "HSE06-D3(BJ)": -3.2, "rev-vdW-DF2": -1.9, "RPBE": -1.5, "ωB97M-V on a cluster": -2.7}, "spread_in_decades": 1.5}, {"celsius": 200, "log10_per_second": {"r²SCAN+rVV10": 0.8, "CCSD(T) on a cluster": -0.1, "HSE06-D3(BJ)": 0.0, "rev-vdW-DF2": 1.1, "RPBE": 1.4, "ωB97M-V on a cluster": 0.4}, "spread_in_decades": 1.2}, {"celsius": 300, "log10_per_second": {"r²SCAN+rVV10": 2.7, "CCSD(T) on a cluster": 2.0, "HSE06-D3(BJ)": 2.1, "rev-vdW-DF2": 3.0, "RPBE": null, "ωB97M-V on a cluster": 2.5}, "spread_in_decades": 1.0}, {"celsius": 400, "log10_per_second": {"r²SCAN+rVV10": 4.1, "CCSD(T) on a cluster": 3.5, "HSE06-D3(BJ)": 3.6, "rev-vdW-DF2": 4.3, "RPBE": null, "ωB97M-V on a cluster": 3.9}, "spread_in_decades": 0.8}]}, {"of": "Backwards from the path's end over saddle 1. The molecule can desorb instead, so this doesn't rank gases by how readily they react. In CCSD(T) on a cluster, HSE06-D3(BJ), RPBE and ωB97M-V on a cluster another saddle or minimum gives a larger rise, so there the step is probably slower.", "rates": [{"celsius": 100, "log10_per_second": {"r²SCAN+rVV10": -0.4, "CCSD(T) on a cluster": -1.1, "HSE06-D3(BJ)": -1.4, "rev-vdW-DF2": -0.1, "RPBE": null, "ωB97M-V on a cluster": -0.4}, "spread_in_decades": 1.3}, {"celsius": 200, "log10_per_second": {"r²SCAN+rVV10": 2.2, "CCSD(T) on a cluster": 1.6, "HSE06-D3(BJ)": 1.3, "rev-vdW-DF2": 2.4, "RPBE": null, "ωB97M-V on a cluster": 2.1}, "spread_in_decades": 1.1}, {"celsius": 300, "log10_per_second": {"r²SCAN+rVV10": 3.8, "CCSD(T) on a cluster": 3.4, "HSE06-D3(BJ)": 3.1, "rev-vdW-DF2": 4.0, "RPBE": null, "ωB97M-V on a cluster": 3.8}, "spread_in_decades": 0.9}, {"celsius": 400, "log10_per_second": {"r²SCAN+rVV10": 5.0, "CCSD(T) on a cluster": 4.6, "HSE06-D3(BJ)": 4.4, "rev-vdW-DF2": 5.1, "RPBE": null, "ωB97M-V on a cluster": 5.0}, "spread_in_decades": 0.7}]}]}, "notes": ["Where two minima follow each other on the path, the saddle between them wasn't located. They can differ in conformation or in bonding.", "A separate search over sites and conformers found no product of this equation alone that lies more than 0.05 eV below this path's.", "The first search's path had its top at +0.37 eV from the reactants apart in r²SCAN+rVV10, and a saddle at which none of the step's bonds was clearly changing. So the search was repeated from another seed. That gave a path whose saddles and end reach +0.37 eV, and whose last energy, with any further reactions, is +0.18 eV. It was less sound or not clearly better, so this record gives the first. The first's last energy is +0.18 eV.", "HSE06-D3(BJ)'s exact exchange is on VASP's coarser grid (PRECFOCK = Fast). "], "states": {"about": "All of these are r²SCAN+rVV10's, unless a key names another method. An atom's number is its place in the cell, and a bonded neighbour is any atom within about 1.3 times the sum of the covalent radii, which at a saddle can be a mere contact. Energies count from the surface before the step, with any arriving gas far away. An imaginary wavenumber is from DFT's curvature along a direction that the optimiser's model gave, so its size is roughly a lower limit. Stiff vibrations are the harmonic ones above 1300 cm⁻¹, of the atoms around the reacting bonds alone. A slab's gap and edges are those of the whole thin slab at its k-points, surface states and underside included, so they aren't the material's own. Where a molecule has no bound empty level, its LUMO is a state of its box. The dipole is the whole cell's, and is positive where its positive end is on top. Bader's charges are from VASP's smooth valence density, in basins that critic2 found, and in tests lay up to 0.23 e from those of our DFT code (about 6% of Si's, and 10% of H's). ", "in_order": [{"state": "the surface before the step", "is": "a minimum", "lengths_Å": {"H109–O115": 3.7, "O105–H109": 0.98, "Si112–O115": 1.6}, "bonded_neighbours_Å": {"O105": "H109 0.98, Si82 1.62", "H109": "O105 0.98", "Si112": "O115 1.60, O98 1.62, O123 1.63, O121 1.64", "O115": "C114 1.44, Si112 1.60"}, "bader_charges_e": {"O105": -1.47, "H109": 0.67, "Si112": 3.22, "O115": -1.38}, "gap_eV": {"r²SCAN+rVV10": 6.03, "HSE06-D3(BJ)": 7.09}, "band_edges_from_the_vacuum_eV": {"r²SCAN+rVV10": {"highest_filled": -7.67, "lowest_empty": -1.64}, "HSE06-D3(BJ)": {"highest_filled": -8.52, "lowest_empty": -1.43}}, "dipole_e_Å": -0.16}, {"state": "the arriving gas", "is": "a molecule of H₂O", "lengths_Å": {"O125–H126": 0.96}, "stiff_vibrations_per_cm": [1629, 3778, 3882], "bonded_neighbours_Å": {"O125": "H126 0.96, H127 0.96", "H126": "O125 0.96"}, "bader_charges_e": {"O125": -1.25, "H126": 0.62}, "homo_lumo_gap_eV": {"r²SCAN+rVV10": 7.19, "HSE06-D3(BJ)": 7.95}}, {"state": "the adsorbed complex", "is": "a minimum off the path, the lowest that was found with the gas whole, which may lie at another site", "energy_eV": -0.69, "lengths_Å": {"O125–H126": 0.97, "O125–H103": 1.65, "H127–O105": 1.8}, "bonded_neighbours_Å": {"H103": "O100 0.99", "O105": "H109 0.98, Si82 1.62", "O125": "H126 0.97, H127 0.98", "H126": "O125 0.97", "H127": "O125 0.98"}, "bader_charges_e": {"H103": 0.72, "O105": -1.5, "O125": -1.34, "H126": 0.66, "H127": 0.69, "sum over the atoms from the gas": 0.01}, "gap_eV": {"r²SCAN+rVV10": 6.36, "HSE06-D3(BJ)": 7.41}, "dipole_e_Å": -0.12}, {"state": "the path's start", "is": "a minimum", "energy_eV": -0.4, "lengths_Å": {"Si112–O125": 3.62, "H126–O105": 1.85, "H109–O115": 1.79, "O125–H126": 0.98, "O105–H109": 0.98, "Si112–O115": 1.65}}, {"state": "intermediate 1", "is": "a minimum", "energy_eV": -0.15, "lengths_Å": {"Si112–O125": 3.28, "H126–O105": 2.05, "H109–O115": 1.8, "O125–H126": 0.97, "O105–H109": 0.98, "Si112–O115": 1.66}}, {"state": "saddle 1", "is": "a saddle", "energy_eV": 0.37, "lengths_Å": {"Si112–O125": 1.97, "H126–O105": 1.76, "H109–O115": 1.85, "O125–H126": 0.98, "O105–H109": 0.98, "Si112–O115": 1.7}, "angles_deg": {"H126–O125–Si112": 112, "O115–Si112–O125": 81, "O125–H126–O105": 158, "H109–O105–H126": 82, "O105–H109–O115": 145, "Si112–O115–H109": 111}, "bonded_neighbours_Å": {"O105": "H109 0.98, Si82 1.63", "H109": "O105 0.98", "Si112": "O98 1.64, O121 1.67, O115 1.70, O123 1.71, O125 1.97", "O115": "C114 1.43, Si112 1.70", "O125": "H127 0.98, H126 0.98, Si112 1.97", "H126": "O125 0.98"}, "bader_charges_e": {"O105": -1.51, "H109": 0.71, "Si112": 3.23, "O115": -1.36, "O125": -1.39, "H126": 0.69}, "gap_eV": {"r²SCAN+rVV10": 5.56, "HSE06-D3(BJ)": 6.54}, "dipole_e_Å": 0.27}, {"state": "intermediate 2", "is": "a minimum", "energy_eV": 0.25, "lengths_Å": {"Si112–O125": 1.83, "H126–O105": 1.72, "H109–O115": 1.63, "O125–H126": 1.0, "O105–H109": 1.01, "Si112–O115": 1.75}}, {"state": "saddle 2", "is": "a saddle", "energy_eV": 0.36, "lengths_Å": {"Si112–O125": 1.77, "H126–O105": 1.41, "H109–O115": 1.21, "O125–H126": 1.08, "O105–H109": 1.21, "Si112–O115": 1.86}, "angles_deg": {"H126–O125–Si112": 112, "O115–Si112–O125": 84, "O125–H126–O105": 158, "H109–O105–H126": 79, "O105–H109–O115": 160, "Si112–O115–H109": 106}, "imaginary_wavenumber_per_cm": 615, "bonded_neighbours_Å": {"O105": "H109 1.21, Si82 1.61", "H109": "O115 1.21, O105 1.21", "Si112": "O98 1.64, O121 1.64, O123 1.74, O125 1.77, O115 1.86", "O115": "H109 1.21, C114 1.46, Si112 1.86", "O125": "H127 1.00, H126 1.08, Si112 1.77", "H126": "O125 1.08"}, "bader_charges_e": {"O105": -1.49, "H109": 0.66, "Si112": 3.23, "O115": -1.29, "O125": -1.44, "H126": 0.69}, "gap_eV": {"r²SCAN+rVV10": 6.24, "HSE06-D3(BJ)": 7.24}, "dipole_e_Å": 0.27}, {"state": "intermediate 3", "is": "a minimum", "energy_eV": -0.21, "lengths_Å": {"Si112–O125": 1.66, "H126–O105": 0.98, "H109–O115": 0.98, "O125–H126": 1.8, "O105–H109": 1.84, "Si112–O115": 2.09}}, {"state": "saddle 3", "is": "a saddle", "energy_eV": -0.21, "lengths_Å": {"Si112–O125": 1.65, "H126–O105": 0.98, "H109–O115": 0.98, "O125–H126": 1.82, "O105–H109": 1.8, "Si112–O115": 2.28}, "angles_deg": {"H126–O125–Si112": 118, "O115–Si112–O125": 80, "O125–H126–O105": 154, "H109–O105–H126": 81, "O105–H109–O115": 155, "Si112–O115–H109": 103}, "bonded_neighbours_Å": {"O105": "H126 0.98, Si82 1.62", "H109": "O115 0.98", "Si112": "O98 1.63, O121 1.63, O125 1.65, O123 1.69, O115 2.28", "O115": "H109 0.98, C114 1.45, Si112 2.28", "O125": "H127 0.97, Si112 1.65", "H126": "O105 0.98"}, "bader_charges_e": {"O105": -1.47, "H109": 0.66, "Si112": 3.22, "O115": -1.22, "O125": -1.48, "H126": 0.67}, "gap_eV": {"r²SCAN+rVV10": 6.23, "HSE06-D3(BJ)": 7.24}, "dipole_e_Å": 0.22}, {"state": "the path's end", "is": "a minimum", "energy_eV": -0.52, "lengths_Å": {"Si112–O125": 1.64, "H126–O105": 0.98, "H109–O115": 0.98, "O125–H126": 1.88, "O105–H109": 1.73, "Si112–O115": 3.82}, "bonded_neighbours_Å": {"O105": "H126 0.98, Si82 1.63", "H109": "O115 0.98", "Si112": "O98 1.61, O121 1.61, O125 1.64, O123 1.64", "O115": "H109 0.98, C114 1.43", "O125": "H127 0.98, Si112 1.64", "H126": "O105 0.98"}, "bader_charges_e": {"O105": -1.48, "H109": 0.68, "Si112": 3.22, "O115": -1.23, "O125": -1.49, "H126": 0.68}, "gap_eV": {"r²SCAN+rVV10": 5.78, "HSE06-D3(BJ)": 6.79}, "dipole_e_Å": 0.35}, {"state": "the surface after the step", "is": "a minimum", "lengths_Å": {"Si112–O125": 1.64, "H126–O105": 0.98, "O125–H126": 1.91}, "stiff_vibrations_per_cm": [3525, 3611, 3764, 3870], "bonded_neighbours_Å": {"O105": "H126 0.98, Si82 1.62", "Si112": "O98 1.61, O121 1.61, O125 1.64, O123 1.64", "O125": "H127 0.97, Si112 1.64", "H126": "O105 0.98"}, "bader_charges_e": {"O105": -1.5, "Si112": 3.22, "O125": -1.49, "H126": 0.7}, "gap_eV": {"r²SCAN+rVV10": 6.65, "HSE06-D3(BJ)": 7.7}, "band_edges_from_the_vacuum_eV": {"r²SCAN+rVV10": {"highest_filled": -8.04, "lowest_empty": -1.39}, "HSE06-D3(BJ)": {"highest_filled": -8.95, "lowest_empty": -1.25}}, "dipole_e_Å": 0.09}, {"state": "the leaving gas", "is": "a molecule of C₂H₆O", "lengths_Å": {"H109–O115": 0.96}, "bonded_neighbours_Å": {"H109": "O115 0.96", "O115": "H109 0.96, C114 1.43"}, "bader_charges_e": {"H109": 0.61, "O115": -1.17}, "homo_lumo_gap_eV": {"r²SCAN+rVV10": 6.29, "HSE06-D3(BJ)": 6.94}}]}, "structures": {"about": "Positions in Å of the reacting groups and the atoms that hold them, with the vacuum along +z. The slab is periodic in its plane, so two bonded atoms may be printed a cell apart. The minima and saddles are r²SCAN+rVV10's.", "the path's start": "Si82 3.45 2.73 12.80; O98 3.25 -1.40 13.72; O105 3.40 2.17 14.32; H109 2.83 1.41 14.59; Si112 3.22 -1.27 15.33; C113 0.98 1.53 17.00; C114 2.11 0.53 16.94; O115 2.26 0.04 15.59; H116 0.88 1.93 18.01; H117 1.17 2.37 16.32; H118 0.03 1.06 16.73; H119 3.06 1.00 17.25; H120 1.92 -0.32 17.61; O121 2.52 -2.55 16.04; O123 4.72 -1.05 15.90; O125 5.60 1.42 15.85; H126 4.97 1.85 15.24; H127 6.42 1.33 15.36", "saddle 1": "Si82 3.43 2.68 12.80; O98 3.35 -1.27 13.64; O105 3.35 2.08 14.31; H109 2.70 1.39 14.58; Si112 3.48 -1.34 15.27; C113 0.77 1.04 17.01; C114 2.04 0.21 17.01; O115 2.41 -0.08 15.66; H116 0.49 1.31 18.03; H117 0.92 1.97 16.45; H118 -0.05 0.47 16.57; H119 2.85 0.76 17.50; H120 1.88 -0.73 17.55; O121 2.43 -2.49 15.88; O123 4.93 -2.19 15.55; O125 4.79 0.13 15.48; H126 4.48 0.96 15.05; H127 5.69 -0.08 15.16", "saddle 2": "Si82 3.47 2.66 12.83; O98 3.00 -1.42 13.76; O105 3.42 1.98 14.29; H109 2.71 1.13 14.77; Si112 3.61 -1.13 15.26; C113 1.13 1.90 16.74; C114 2.16 0.80 16.78; O115 2.34 0.21 15.46; H116 1.06 2.37 17.72; H117 1.40 2.67 16.01; H118 0.14 1.51 16.50; H119 3.13 1.19 17.12; H120 1.87 -0.01 17.45; O121 3.00 -1.82 16.62; O123 4.97 -2.21 15.13; O125 4.76 0.20 15.30; H126 4.38 1.09 14.82; H127 5.69 -0.02 15.02", "saddle 3": "Si82 3.47 2.71 12.81; O98 3.09 -1.52 13.81; O105 3.27 2.09 14.29; H109 2.26 0.76 14.96; Si112 3.80 -1.40 15.27; C113 0.84 1.63 16.97; C114 1.95 0.60 16.90; O115 2.05 0.03 15.57; H116 0.79 2.06 17.97; H117 1.02 2.45 16.26; H118 -0.13 1.18 16.75; H119 2.91 1.05 17.16; H120 1.76 -0.24 17.56; O121 3.02 -2.07 16.54; O123 5.14 -2.43 15.12; O125 4.62 0.02 15.48; H126 3.98 1.52 14.66; H127 5.57 -0.08 15.31", "the path's end": "Si82 3.46 2.69 12.81; O98 3.23 -1.56 13.86; O105 3.29 2.06 14.30; H109 1.92 1.37 15.11; Si112 4.02 -1.53 15.26; C113 0.75 2.98 16.90; C114 1.10 1.50 16.89; O115 1.15 0.97 15.56; H116 0.74 3.36 17.93; H117 1.48 3.55 16.33; H118 -0.24 3.15 16.47; H119 2.06 1.33 17.38; H120 0.34 0.91 17.42; O121 2.93 -1.85 16.41; O123 5.29 -2.58 15.25; O125 4.70 -0.06 15.50; H126 3.94 1.41 14.63; H127 5.65 -0.04 15.25"}, "notes_on_the_results": {"doubts": ["At saddle 1 none of the step's own bonds is clearly forming or breaking: each is either well beyond a bond's length or little changed by the unstable mode, in which H124 moves most. So it's either a very loose saddle or that of another motion on the way, such as a group's turning. Values that rest on it are this path's, and a better path may lie lower."]}, "run_times": ["search for the lowest product with the learned potential PET-MAD and D3(BJ), 4 runs (127 to 145 atoms): 707 to 932 s each on 16 vCPUs (AMD EPYC).", "first guesses at the step's saddles with the learned potential PET-MAD and D3(BJ), 5 runs (127 to 145 atoms): 512 to 790 s each on 16 vCPUs (AMD EPYC, Intel Xeon).", "relaxations with a learned potential, and not DFT, 6 runs (118 to 136 atoms): 16 to 92 s each on one shared H100.", "checks of the proposed structures with the learned potential PET-MAD and D3(BJ), 6 runs (127 to 145 atoms): 67 to 1,610 s each on 8 vCPUs (AMD EPYC, Intel Xeon).", "search for the step's paths with the learned potential PET-MAD and D3(BJ), 2 runs (127 atoms): 4,063 to 7,905 s each on 16 vCPUs (Intel Xeon).", "searches for saddles and their ends with a learned potential, and not DFT, 6 runs (127 atoms): 11 to 245 s each on one shared H100.", "single points of a molecule or a capped cluster in HSE06-D3(BJ), ωB97M-V, r²SCAN+rVV10, in a triple-zeta basis, in PySCF, 9 runs (3 to 24 atoms): 15 to 188 s each on 8 vCPUs (AMD EPYC, Intel Xeon).", "CCSD(T) of a molecule or a capped cluster in a triple-zeta basis, with MP2 in a quadruple-zeta one, in PySCF, 7 runs (15 to 24 atoms): 264 to 4,352 s each on 16 vCPUs (AMD EPYC, Intel Xeon).", "CCSD(T) of a molecule or a capped cluster in a triple-zeta basis, with MP2 in a quadruple-zeta one, in PySCF, 2 runs (3 to 9 atoms): 9 to 19 s each on 8 vCPUs (AMD EPYC)."]}